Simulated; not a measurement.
{"formula": "SrCa2Ni9", "space_group": "R-3m", "property": "magnetic ground state among collinear orders", "method": {"name": "r²SCAN", "program": "dft", "known_error": "On metals of V to Ni other than oxides and halides in our tests, it told rightly whether a magnet has a net moment or is an antiferromagnet in 82 of 96, made strong magnets' net moments 14% too large on average, and gave moments to 13 of 22 that have no magnetic order. Its competing phases and elements may have used any of our builds. Put on one zero, their energies agreed within 0.13 meV per atom in nine of ten, but about one magnetic run in fifty ended in another state."}, "notes": ["The moments are spins alone, and a site's is that within a sphere whose radius is about 0.4 of its atom's shortest bond.", "A label such as Ni1 counts that element's sites, in the structure's order.", "Moments that are too large can reverse the polarisation's sign, as they do in iron.", "In our tests r²SCAN made most magnetic metals' net moments too large, a few by over half. A weak moment can be several times too large, and even a large one may not be real."], "caution": "Some of these results are doubtful; see the notes after them.", "structure": {"cell": {"a": 5.019, "c": 24.02}, "sites": [["Sr", "3a", 0, 0, 0], ["Ca", "6c", 0, 0, 0.141], ["Ni", "3b", 0, 0, 0.5], ["Ni", "6c", 0, 0, 0.3319], ["Ni", "18h", 0.165, 0.835, 0.4145]], "relaxed_in": "r²SCAN", "starting_structure": "a calculated one from the Alexandria database"}, "values": {"magnetic_order": "ferromagnetic", "kind_of_order_is_decided_in_this_method": false, "net_moment_μB_per_formula_unit": 3.09, "magnetisation_T": 0.21, "site_moments_μB": {"Sr": -0.04, "Ca": -0.06, "Ni1": 0.32, "Ni2": 0.51, "Ni3": 0.44}, "spin_polarisation_at_fermi_level_percent": -56, "list_of_orders": [{"order": "parallel spins", "energy_meV_per_magnetic_atom": 0}, {"order": "spins opposed in none of the Ni2–Ni3 pairs at 2.41 Å, none at 2.45 Å and 1/3 of the Ni3–Ni3 pairs at 4.35 Å (0.4 μB on only 8/9 of the Ni)", "energy_meV_per_magnetic_atom": 2.3}, {"order": "spins opposed in none of the Ni2–Ni3 pairs at 2.41 Å, all at 2.45 Å and none of the Ni3–Ni3 pairs at 4.35 Å (0.3 μB on Ni)", "energy_meV_per_magnetic_atom": 15.2}]}, "ground_state": {"method": "r²SCAN", "program": "dft", "energy_above_hull_meV_per_atom": 26}, "notes_on_the_results": {"notes": ["By their coarse meshes of k-points, the list's energies can be several meV off.", "The polarisation is averaged over about 0.1 eV, and is negative since it favours the minority spin.", "The magnetic order is undecided, since the lowest states are too close to rank with confidence. One of them has opposed spins and no net moment, and the values are for another.", "This is the lowest state found from 15 collinear starts. The list's distances and energies, per Ni, are from rougher runs with fewer k-points, on the structure relaxed from parallel spins. With the full k-points, and relaxed only where that promised a gain, the best other state lies 2.8 meV per Ni higher. The list leaves out further states, from +17.9 up."]}}